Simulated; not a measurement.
{"formula": "SnS2", "space_group": "P6_3/mmc", "property": "Mössbauer parameters", "of": {"nucleus": "119Sn"}, "method": {"name": "r²SCAN+rVV10", "program": "dft", "known_error": "In our tests its isomer shifts missed 27 measured ones by 0.12 mm/s on average, and its splittings were typically a quarter off, and too large for tin(II)."}, "notes": ["The parameters are for atoms at rest. Velocities are for the γ ray of 23.87 keV. The splitting has the sign of eQVzz, for the excited level's tabulated quadrupole moment Q of −132 mb (Stone, IAEA, INDC(NDS)-0833, 2021).", "The isomer shift is against CaSnO₃ or SnO₂, from the density at the nucleus by a straight line that is fitted to the measured shifts of 27 sites. How well it ranks similar crystals hasn't been tested.", "Spin–orbit coupling is left out, which can move the gradients at and beside Sn. In our tests it moved some heavy elements' by next to nothing, and Bi's in Bi₂Se₃ by over half.", "The remaining notes are on the crystal's structure and ground state.", "The gap in r²SCAN+rVV10 is typically 20 to 30% too narrow, by our tests."], "caution": "The crystal's structure or ground state is in some doubt; see the notes after the results.", "values": {"sites": {"Sn": {"isomer_shift_mm_per_s": 1.07, "quadrupole_splitting_mm_per_s": -0.07, "Vzz_1e21_V_per_m2": 0.85, "asymmetry": 0, "Vzz_axis": "along c"}}}, "structure": {"cell": {"a": 3.652, "c": 13.408}, "sites": [["Sn", "2a", 0, 0, 0], ["S", "4f", "1/3", "2/3", 0.1095]], "relaxed_in": "r²SCAN+rVV10", "starting_structure": "a calculated one from the Open Quantum Materials Database"}, "ground_state": {"method": "r²SCAN+rVV10", "program": "dft", "energy_above_hull_meV_per_atom": 26, "magnetic_order": "none"}, "notes_on_the_results": {"notes": ["By Löwdin's projections, Sn's valence shell holds 1.16 s and 1.99 p electrons, of which the p orbital along the axis of Vzz holds 0.66 electrons, and the two across it 0.67 each on average. These counts move charge from anions to cations, so they compare only between sites with like neighbours, and to about 0.03 electron. In our tests an imbalance of under 0.2 electron followed the gradient poorly. In a few test crystals an s electron was worth about +3.6 mm/s of shift, and a p electron −0.4.", "The remaining notes are on the crystal's structure and ground state.", "The crystal's relaxation moved far from the starting structure.", "The crystal lies 26 meV per atom above another structure of this formula, a measured one (COD 7038079) in space group P-3m1."]}, "run_times": {"this_property": ["r²SCAN+rVV10 single point with electric field gradients (6 atoms, 300 k-points): 6 s on 4 vCPUs (AMD EPYC).", "r²SCAN+rVV10 single point (6 atoms, 300 k-points): 8 s on 4 vCPUs (AMD EPYC).", "Together these used 56 vCPU-seconds."]}}